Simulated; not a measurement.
{"formula": "RbFeCrF6", "space_group": "C2", "property": "orbital make-up of the electronic states", "method": {"name": "r²SCAN+U (U = 2.5 eV on Fe and 1 eV on Cr), with Löwdin's projections of the states", "program": "our DFT code", "known_error": "In our tests on eleven compounds of Cr to Ni, VASP's U, which acts on other orbitals than our DFT code's, gave the d states 1 to 9 points more of the valence edge, in one made the lowest empty state another band's, and moved the d states' centre up by up to 0.4 eV and the anion's p down by up to 0.6 in the five where those were compared, while another choice of orbitals often changes a share by 10 to 60% of itself."}, "notes": ["Our DFT code projects the states on free atoms' orbitals, made orthogonal by Löwdin's method, and our own script averages over energy, so counts and shares are approximate.", "A shell's centre is the mean energy of the middle 80% of its filled states, over all its element's atoms, and its marks are the means around their 10% and 90% points. Its count includes its share of the bonds, so a formally empty shell has one too.", "What a shell has below the lowest energy that is counted, as in the 2s bands of N, O and F, is left out, so its count can be short.", "Energies are from the valence-band top, and states are counted down to −12 eV, or −17 for Rb 4p. A shell may have gaps between its marks, so its centre is a mean and needn't be a level. Weight in a distant band can pull a mark far out, and the centre too.", "The U lowers the filled states of the shell that it acts on and raises the empty ones, so these figures depend on its size.", "The shares of the highest filled and the lowest empty state are means over any states that are degenerate with them. Those within 0.3 eV can differ, since a flatter band nearby can outweigh that state.", "The rest of the states lies in shells that aren't named, such as most elements' outer s, or in no orbital, as between the atoms. Most metals' empty p shells aren't projected on, so their neighbours' counts and shares take in part of that weight.", "These states are calculated without spin–orbit coupling, which would split Rb 4p.", "The remaining notes are on the crystal's structure and ground state.", "The crystal's structure is within 0.1 Å of space group P312.", "In our tests on five chlorides and bromides, the gap in r²SCAN with a U was up to 1.5 eV too narrow. We have tested no fluoride, whose gap may be several eV too narrow.", "r²SCAN+U can choose the wrong magnetic order, or give one to a crystal that really has none.", "With a U, an order of the d orbitals can distort a crystal far more than it really does."], "caution": "The crystal's structure or ground state is in some doubt; see the notes after the results.", "values": {"filled_shells": {"Rb 4p": {"electrons_per_atom": 6.0, "centre_eV": -9.8, "lower_mark_eV": -9.8, "upper_mark_eV": -9.4}, "Fe 3d": {"electrons_per_atom": 6.1, "centre_eV": -3.3, "lower_mark_eV": -6.5, "upper_mark_eV": -0.2}, "Cr 3d": {"electrons_per_atom": 3.9, "centre_eV": -3.46, "lower_mark_eV": -6.6, "upper_mark_eV": -1.5}, "F 2p": {"electrons_per_atom": 5.7, "centre_eV": -5.14, "lower_mark_eV": -6.5, "upper_mark_eV": -3.7}}, "shares_within_0.3_eV_of_the_valence_band_top_percent": {"Fe 3d": 93, "F 2p": 6, "the rest": 1}, "shares_within_0.3_eV_of_the_conduction_band_bottom_percent": {"Cr 3d": 73, "F 2p": 20, "the rest": 7}, "shares_of_the_highest_filled_state_percent": {"Fe 3d": 94, "F 2p": 5, "the rest": 1}, "shares_of_the_lowest_empty_state_percent": {"Cr 3d": 75, "F 2p": 18, "the rest": 7}, "other_spins_edge_below_the_valence_band_top_eV": 1.44, "other_spins_edge_above_the_conduction_band_bottom_eV": 0.78, "top_and_bottom_have_opposite_spins": true}, "structure": {"cell": {"a": 5.349, "b": 9.35, "c": 6.036, "beta": 90.08}, "sites": [["Rb", "2a", 0, 0, 0], ["Fe", "2b", 0, 0.6664, 0.5], ["Cr", "2b", 0, 0.334, 0.5], ["F", "4c", 0.1233, 0.4901, 0.3231], ["F", "4c", 0.1653, 0.1953, 0.3197], ["F", "4c", 0.1989, 0.8205, 0.3271]], "relaxed_in": "r²SCAN+U (U = 2.5 eV on Fe and 1 eV on Cr)", "starting_structure": "a calculated one from the Alexandria database"}, "ground_state": {"method": "r²SCAN+U", "program": "our DFT code", "energy_above_hull_meV_per_atom": 22, "magnetic_order": "ferromagnetic", "kind_of_order_is_decided_in_this_method": false}, "notes_on_the_results": {"notes": ["The highest energy at which Rb 4p holds most of the states is −9.70 eV, and the next band begins 2.55 eV above that.", "The remaining notes are on the crystal's structure and ground state.", "The crystal's relaxation began in space group P312 with 9 atoms in the primitive cell, and didn't keep that symmetry.", "The crystal lies 22 meV per atom above another structure of this formula, one built by analogy with a form of RbCoCrF₆, in space group Imma.", "The magnetic order is undecided, since the lowest states are too close to rank with confidence.", "The electrons with a U may settle in several states, and this is the lowest that a search found in this cell."]}, "run_times": {"this_property": ["Our DFT code, r²SCAN+U single point with density of states (9 atoms, 144 k-points, 1,296-point k-mesh for the density of states, spin-polarised): 37 s on 16 vCPUs (AMD EPYC)."]}}